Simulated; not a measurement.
{"formula": "Na2PuZr2Te6", "space_group": "C2/m", "property": "band gap", "method": {"name": "HSE06, without phonons or spin–orbit coupling", "program": "dft", "known_error": "In our tests HSE06 left no gap in two magnets that are measured to have one of about 1 eV or more."}, "notes": ["The calculation keeps the crystal's symmetry, so it could miss a gap that needs orbitals or charges to order, or atoms to pair.", "The remaining notes are on the crystal's structure and ground state.", "A partly filled 5f shell has several states in r²SCAN, and a calculation can end in one that is up to 0.1 eV per atom above the lowest, with another gap and another ranking of the magnetic orders. In our tests, r²SCAN's volumes for metals with moments on plutonium ran from 6% too small to 10% too large.", "The ground state's moments on plutonium are the spins alone, without the orbital moments that spin–orbit coupling brings. The real moments on plutonium, and their order, may be quite different, and in many such metals they vanish.", "DFT can miss strong correlation in the 5f bands of plutonium, so the real states at the Fermi level may be quite different.", "r²SCAN+rVV10 can give a metal moments that are too large, or that the real one lacks, and can choose the wrong order."], "caution": "The crystal's structure or ground state is in some doubt; see the notes after the results.", "structure": {"cell": {"a": 7.242, "b": 12.792, "c": 7.853, "beta": 107.79}, "sites": [["Na", "4g", 0, 0.1573, 0], ["Pu", "2c", 0, 0, 0.5], ["Zr", "4h", 0, 0.332, 0.5], ["Te", "4i", 0.2818, 0, 0.2681], ["Te", "8j", 0.2515, 0.1757, 0.733]], "relaxed_in": "r²SCAN+rVV10", "starting_structure": "a calculated one from the Alexandria database"}, "values": {"band_gap_eV": 0.0}, "ground_state": {"method": "r²SCAN+rVV10", "program": "dft", "energy_above_hull_meV_per_atom": 31, "band_gap_eV": 0.0, "band_gap_with_spin_orbit_eV": 0.0, "magnetic_order": "antiferromagnetic", "kind_of_order_is_decided_in_this_method": false}, "notes_on_the_results": {"notes": ["The remaining notes are on the crystal's structure and ground state.", "The magnetic order is undecided, since the lowest states are too close to rank with confidence."]}, "run_times": {"this_property": ["HSE06 single point with band energies, 2 runs (22 atoms, 12 k-points, bands at 6 k-points, spin-polarised): 33 to 38 min each on 32 vCPUs (Intel Xeon).", "PBEsol+U single point, 3 runs (22 atoms, 4 k-points, spin-polarised): 22 to 41 s each on 4 vCPUs (Intel Xeon), summing to 95 s.", "PBEsol+U search for the lowest filling of the orbitals (22 atoms, 4 k-points, spin-polarised, light settings): 67 s on 4 vCPUs (Intel Xeon).", "Together these used 38 vCPU-hours."]}}